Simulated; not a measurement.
{"formula": "C16H10O10Zn2", "space_group": "P-1", "property": "relaxed structure and formation energy", "method": {"name": "r²SCAN+rVV10", "program": "dft", "known_error": "On molecular and organic crystals with hydrogen in our tests, none with a Hubbard U, it put 14 formation energies 0.1 eV per atom below their measured enthalpies, and made volumes 5% too small, on average. Its competing phases and elements may have used one too. Put on one zero, their energies agreed within 0.13 meV per atom in nine of ten, but about one magnetic run in fifty ended in another state."}, "notes": ["The hull is built from a list of measured and predicted phases of these elements, in the same method. Most of those were relaxed by a learned potential and then loosely by DFT, which in a few left the potential's cell as it was.", "The formation energy leaves out zero-point energy, which matters with so much hydrogen.", "An organic compound can lie far above the hull and still keep, since its bonds change only over high barriers.", "The groups are judged by their atoms' distances, and leave out bonds to metals.", "A label such as H1 counts that element's sites, in the structure's order.", "The formation energy is relative to hcp Zn, H₂ molecules, graphite and O₂ molecules.", "Our list of phases has no other structure of this formula, so none was compared.", "The gap in r²SCAN+rVV10 is typically 20 to 30% too narrow, by our tests."], "values": {"formation_energy_eV_per_atom": -0.628, "energy_above_hull_meV_per_atom": 158, "cohesive_energy_eV_per_atom": 5.33, "band_gap_eV": 2.85, "gap_is_direct": true, "least_direct_gap_eV": 2.85, "density_g_per_cm3": 2.25, "volume_Å3_per_atom": 9.58, "magnetic_order": "none", "covalent_groups_of_non_metals_per_formula_unit": {"H2O": 2, "C16H6O8": 1}, "dimensions_of_bonding": 2, "is_polar": false, "nearest_neighbours_Å": {"H–O": 0.98, "H–C": 1.08, "C–O": 1.26, "C–C": 1.38, "Zn–O": 1.94}, "neighbours": {"Zn": "4 O (2 at 1.94 and 2 at 1.95 Å) [ZnO₄ tetrahedron, angles 99 to 125°]", "H1": "1 O at 0.98 Å, facing 1 O at 1.82 Å (O–H···O 171°)", "H2, H3 and H5": "1 C at 1.08 Å", "H4": "1 O at 1.00 Å, facing 1 O at 1.66 Å (O–H···O 172°)", "C1, C6 and C7": "3 C at 1.39 to 1.49 Å", "C2, C3 and C5": "1 H at 1.08 Å and 2 C at 1.38 to 1.40 Å (C–C–C 121 to 122°)", "C4 and C8": "2 O at 1.26 to 1.27 Å (122 to 123° apart) and 1 C at 1.49 Å", "O1": "2 H at 0.98 and 1.00 Å (111° apart) and 1 Zn at 1.94 Å", "O2, O3 and O4": "1 C at 1.26 to 1.27 Å and 1 Zn at 1.94 to 1.95 Å (C–O–Zn 116 to 132°)", "O5": "1 C at 1.26 Å"}, "lowest_mixture_of_other_formulas": [{"formula": "C", "share_of_atoms": 0.382}, {"formula": "H2O", "space_group": "R-3", "share_of_atoms": 0.355, "formation_energy_eV_per_atom": -1.067, "structure_is_from": "the Materials Project"}, {"formula": "ZnCO3", "space_group": "R-3c", "share_of_atoms": 0.171, "formation_energy_eV_per_atom": -1.623, "structure_is_from": "the Materials Project"}, {"formula": "Zn7(CO3)2(OH)10", "space_group": "C2/c", "share_of_atoms": 0.092, "formation_energy_eV_per_atom": -1.403, "structure_is_from": "the Materials Project"}], "energy_above_that_mixture_meV_per_atom": 158}, "measured": ["Measured at an unlisted temperature: a = 4.774 Å, b = 6.758 Å, c = 12.087 Å, α = 85.66°, β = 88.26° and γ = 82.80° (Wang et al., Crystal Growth & Design, 2007; COD 4504328). The relaxed volume is 5.6% smaller. In the measured cell, the relaxed fractional coordinates put every atom but H within 0.13 Å of its measured place, and every H within 0.21 Å. A measured place of H is often rough, above all where it was found with X-rays, which hardly see H and put it too near the atom that it is bonded to.", "Measured: volume 10.15 Å³/atom (296 K, diffraction)."], "structure": {"cell": {"a": 4.753, "b": 6.597, "c": 11.752, "alpha": 83.16, "beta": 86.19, "gamma": 85.34}, "sites": [["Zn", "2i", 0.0562, 0.2578, 0.1378], ["H", "2i", 0.0635, 0.7904, 0.0626], ["H", "2i", 0.1223, 0.1563, 0.4678], ["H", "2i", 0.1426, 0.7002, 0.6348], ["H", "2i", 0.2811, 0.2008, 0.9397], ["H", "2i", 0.4397, 0.9751, 0.6071], ["C", "2i", 0.0995, 0.4442, 0.5404], ["C", "2i", 0.1924, 0.2387, 0.5338], ["C", "2i", 0.2028, 0.5404, 0.6273], ["C", "2i", 0.3529, 0.8939, 0.2135], ["C", "2i", 0.375, 0.1352, 0.6117], ["C", "2i", 0.3839, 0.4373, 0.7062], ["C", "2i", 0.4721, 0.2309, 0.6992], ["C", "2i", 0.498, 0.4414, 0.2114], ["O", "2i", 0.0967, 0.2585, 0.9722], ["O", "2i", 0.1736, 0.0287, 0.25], ["O", "2i", 0.2376, 0.4748, 0.1965], ["O", "2i", 0.352, 0.6973, 0.8348], ["O", "2i", 0.3928, 0.8675, 0.1093]], "relaxed_in": "r²SCAN+rVV10", "before_relaxation": {"source": "a measured one from the Crystallography Open Database", "space_group": "P-1", "cell": {"a": 4.774, "b": 6.758, "c": 12.087, "alpha": 85.66, "beta": 88.26, "gamma": 82.8}, "sites": [["Zn", "2i", 0.0628, 0.262, 0.1393], ["H", "2i", 0.033, 0.776, 0.057], ["H", "2i", 0.1162, 0.1714, 0.4802], ["H", "2i", 0.1533, 0.6715, 0.6307], ["H", "2i", 0.24, 0.212, 0.943], ["H", "2i", 0.4151, 0.9979, 0.6087], ["C", "2i", 0.0986, 0.4431, 0.5414], ["C", "2i", 0.1822, 0.2385, 0.5366], ["C", "2i", 0.2047, 0.5349, 0.6262], ["C", "2i", 0.3615, 0.8973, 0.2121], ["C", "2i", 0.3616, 0.134, 0.6143], ["C", "2i", 0.3851, 0.4329, 0.7055], ["C", "2i", 0.4632, 0.2264, 0.7], ["C", "2i", 0.4965, 0.4491, 0.211], ["O", "2i", 0.0935, 0.2528, 0.9801], ["O", "2i", 0.1892, 0.0406, 0.2463], ["O", "2i", 0.235, 0.4795, 0.1973], ["O", "2i", 0.347, 0.684, 0.838], ["O", "2i", 0.3995, 0.8608, 0.1131]]}}, "notes_on_the_results": {"notes": ["DFT reaches this structure both by itself and after a learned potential has taken the relaxation's first steps. No distortion of lower symmetry was looked for, except any that an order of spins or orbitals brings, so the crystal may be unstable against one.", "Its volume ends 6% smaller than in the measured structure from which it began. The calculation leaves out thermal and zero-point expansion.", "The strongest bonds, judged by their lengths, form layers, and the shortest contact between those is H–O at 1.66 Å. Between atoms other than H it is O–O at 2.66 Å.", "No moments survive from a start with parallel spins.", "The band gap is direct, at the zone-boundary point k = (0.5, 0.5, 0). The conduction bands are as low at the zone-boundary point k = (0.5, 0.5, 0.5), to within 0.01 eV. Here k is in the reciprocal axes of the conventional cell."]}, "run_times": {"relaxation_and_ground_state": ["The learned potential PET-MAD, first guess at the structure, which DFT may not use (38 atoms): 25 s on 4 vCPUs (AMD EPYC).", "r²SCAN+rVV10 single point, 2 runs (38 atoms, 24 k-points, spin-polarised): 10 to 13 s each on 16 vCPUs (AMD EPYC).", "r²SCAN+rVV10 relaxation, 5 runs (38 atoms): from 7 s (18 k-points, 2 steps) to 22 s (24 k-points, 12 steps) on 16 vCPUs (AMD EPYC), summing to 72 s.", "r²SCAN+rVV10 single point with band energies, 3 runs (38 atoms, 30 k-points): from 10 s (bands at 15 k-points) to 19 s (bands at 132 k-points) on 16 vCPUs (AMD EPYC), summing to 41 s.", "Together these used 38 vCPU-minutes."]}}